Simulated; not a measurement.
{"title": "Co-reactant's ligand exchange, on amorphous InGaZnO₄ with 6.9 OH per nm²: first TiCl₄ binds at O–H and loses Cl as HCl; and in this step H₂O replaces the grafted group's Cl with OH, releasing HCl", "sort": "co-reactant's ligand exchange", "process": "Steps of this sort occur in a co-reactant's half-cycle of atomic layer deposition. These molecules and this surface are one of many combinations that were calculated for comparison, and need not be a working process.", "equation": "O–TiCl₃* + H₂O → O–TiCl₂(OH)* + HCl", "notation": "A star marks what is bound to the surface. The atoms before a grafted atom count the surface's hydrogens that its ligands have taken, and it may be bonded to more.", "surface": "amorphous InGaZnO₄ with 6.9 OH per nm², carrying the product of O–H* + TiCl₄ → O–TiCl₃* + HCl. Its Ti atom is bonded to one O and one OH of the face's own", "molecules": ["TiCl₄, titanium tetrachloride", "H₂O, water", "HCl, hydrogen chloride"], "series": [{"series": "on several surfaces: first TiCl₄ binds at X–H and loses Cl as HCl; and in this step H₂O replaces the grafted group's Cl with OH, releasing HCl", "what_changes": "the surface", "here": "amorphous InGaZnO₄ with 6.9 OH per nm²"}, {"series": "on amorphous InGaZnO₄ with 6.9 OH per nm²: first MCl₄ binds at O–H and loses Cl as HCl; and in this step H₂O replaces the grafted group's Cl with OH, releasing HCl", "what_changes": "the central atom M", "here": "Ti"}, {"series": "on amorphous InGaZnO₄ with 6.9 OH per nm²: first TiL₄ binds at O–H and loses L as HL; and in this step H₂O replaces the grafted group's L with OH, releasing HL", "what_changes": "the ligand L", "here": "Cl"}], "method": {"slab": "The slab was cut from a glass that the learned potential PET-MAD-S 1.6 quenched from the melt, and that r²SCAN+rVV10 relaxed to zero stress. Its lower part is held, and carries three split water molecules. That potential placed the water, and annealed the slab, and r²SCAN+rVV10 then chose among several forms. This is one patch of 1.2 nm² of one glass, whose sites differ from each other and from other patches'. For this record DFT relaxed all but the 49 held atoms of the slab's 108 (Ga₁₂In₁₂TiZn₁₂H₁₃O₅₅Cl₃), in a periodic cell of 10.83 by 10.76 Å at 88° (1.16 nm²) that is 30 Å high.", "dft": "Plane-wave PAW DFT in our DFT code, with a cutoff of 540 eV (around which the plane waves fade out), the Γ point alone, Gaussian smearing of 0.01 eV and a dipole correction. Each gas is one molecule in a box, at the same cutoff. Structures were converged on r²SCAN+rVV10's own forces, to 0.03 eV/Å unless a doubt says otherwise, by our optimiser, in which a learned potential only chooses the next point. Each energy is then a single point with a search for lower electronic states, magnetic ones included. The values in HSE06-D3(BJ), rev-vdW-DF2, RPBE and ωB97M-V are such single points on r²SCAN+rVV10's structures, and not those methods' own minima or saddles. RPBE has no dispersion term, so can put a state that dispersion binds, as it does a large adsorbed molecule, far too high.", "search": "Paths were searched with the potential PET-MAD (PET-MAD-S 1.6, learned from r²SCAN without spin), with D3(BJ) added. From 9 choices of reacting atoms it relaxed 221 poses with the bonds half made, tried to climb from 34 of them to saddles, and drove the bonds from 20 other starts, and found 18 paths, repeats included. The choices were of these sorts: at the grafted Ti, with the molecule's hydrogen going straight to the Cl; at the grafted Ti, with the molecule's proton passed on by an OH bonded to one Ga and one Ti; at the grafted Ti, with the molecule's proton passed on by an OH bonded to two Zn; at the grafted Ti, with the molecule's proton passed on by an OH bonded to one Ga and one In. A second learned potential made 164 further searches for saddles and relaxed 200 poses of the adsorbed gas. The path that is given began as the second potential's proposal. 8 of the lowest paths were then tried in DFT. The record gives one that runs downhill from the gas if there is one, and otherwise the lowest, preferring those without side reactions. Each saddle has a negative curvature in DFT, and was followed down on both sides. A lower path, or another reaction altogether, may exist. Any barrier between the gas and the path's start wasn't searched for in DFT.", "zero_point_terms": "They are harmonic, from the vibrations of 14 atoms at and around the reacting bonds, with all the others held. Each is for r²SCAN+rVV10's own states, and needn't suit a method whose value is between others.", "warnings": "The optimiser's points go through the program's interface for dynamics, which can warn of a trajectory's energy whenever the search jumps to an unrelated structure. A real change of electronic state at a given structure shows against its single point, and is then listed as a doubt."}, "known_errors": ["This sort of step missed our check against measurements. Against 4 measured apparent activation energies, of silanes with silica's OH and of water with Al–CH₃, with zero-point terms added, r²SCAN+rVV10 was off by 0.27 eV on average (31% of their mean size), and too low in 2. On the same structures the error was 0.26 eV (30%) in HSE06-D3(BJ), 0.28 eV (33%) in rev-vdW-DF2, 0.48 eV (56%) in RPBE. Of 5 differences over 0.3 eV between those cases, r²SCAN+rVV10 had the right sign in 3, and was off by 0.45 eV (55%) on average. One reference was measured in supercritical CO₂, and one is our slope through two measured rates. No barrier of a metal precursor, or on a nitride, was checked. As a rough test of energies, one molecule's ligand exchanges in r²SCAN+rVV10 released this share of a whole cycle's measured heat, which includes the film's condensation: 72% for Al₂O₃.", "In 97 random steps of this kind, searched with one potential, a second search with twice the tries found a path more than 0.1 eV lower, or one with no barrier, in 16, where barriers averaged 0.9 eV. Three slower ones hadn't ended, and neither search can find a mechanism that wasn't among its routes.", "On our structures, mostly of non-metals, VASP's single points repeated 133 of r²SCAN+rVV10's barriers to 0.008 eV on average (1% of their mean size), and 159 reaction energies to 0.012 eV (1%). A finer k-mesh moved such values by under 0.01 eV on average (under 1%), and by 0.17 eV at most.", "Energies are electronic ones, extrapolated to no smearing, with no zero-point, thermal or entropy terms and no spin–orbit coupling. They hold for this slab and coverage, and the slab's size wasn't varied for this case."], "reacting_bonds": {"site_and_mechanism": "at the grafted Ti, with the molecule's hydrogen going straight to the Cl", "bonds_to_form": ["H110–Cl108", "Ti105–O109"], "bonds_to_break": ["O109–H110"], "bonds_free_to_break_or_stay": ["Ga81–Cl108", "Ti105–Cl108"]}, "outcome": "Three saddles were found on the path. The path's largest rise is from the adsorbed complex to the products apart.", "values": [{"quantity": "barrier", "definition": "The energy of saddle 1 less that of the adsorbed complex. It's the path's largest rise from a minimum to a later saddle. The path itself starts 0.26 eV above the latter, and no barrier between those two was calculated. In HSE06-D3(BJ), RPBE and ωB97M-V, another of the path's saddles or minima gives a larger value, which is the one given.", "eV": {"r²SCAN+rVV10": 0.67, "HSE06-D3(BJ)": 0.61, "rev-vdW-DF2": 0.56, "RPBE": 0.54, "ωB97M-V": 0.69}, "agreement": "The slab's 4 methods with dispersion span 0.13 eV, or 19% of r²SCAN+rVV10's value.", "zero_point_term_to_add_eV": {"r²SCAN+rVV10": -0.01}}, {"quantity": "saddle's energy from the gas", "definition": "The energy of saddle 1 less that of the reactants apart. It's negative where the saddle lies below the gas's level. In HSE06-D3(BJ), RPBE and ωB97M-V, another of the path's saddles or minima gives a larger value, which is the one given.", "eV": {"r²SCAN+rVV10": -0.22, "HSE06-D3(BJ)": -0.09, "rev-vdW-DF2": -0.14, "RPBE": 0.55, "ωB97M-V": -0.12}, "agreement": "The slab's 4 methods with dispersion agree on the sign, and span 0.13 eV, or 59% of r²SCAN+rVV10's value. RPBE, without dispersion, has the opposite sign to r²SCAN+rVV10.", "zero_point_term_to_add_eV": {"r²SCAN+rVV10": 0.09}}, {"quantity": "reverse barrier", "definition": "The energy of saddle 1 less that of the path's end. It's the largest such rise on the way back from the path's end. In HSE06-D3(BJ), RPBE and ωB97M-V, another of the path's saddles or minima gives a larger value, which is the one given.", "eV": {"r²SCAN+rVV10": 0.19, "HSE06-D3(BJ)": 0.22, "rev-vdW-DF2": 0.17, "RPBE": 0.38, "ωB97M-V": 0.26}, "agreement": "The slab's 4 methods with dispersion span 0.09 eV, or 47% of r²SCAN+rVV10's value.", "zero_point_term_to_add_eV": {"r²SCAN+rVV10": 0.07}}, {"quantity": "largest rise", "definition": "Each method's own largest rise from one state to a later one, between the reactants and the products, among the states that it calculated. In r²SCAN+rVV10 it's from the adsorbed complex to the products apart.", "eV": {"r²SCAN+rVV10": 0.89, "HSE06-D3(BJ)": 0.78, "rev-vdW-DF2": 0.74, "RPBE": 0.55, "ωB97M-V": 0.79}, "agreement": "The slab's 4 methods with dispersion span 0.15 eV, or 17% of r²SCAN+rVV10's value.", "zero_point_term_to_add_eV": {"r²SCAN+rVV10": -0.15}}, {"quantity": "adsorption energy", "definition": "The energy of the adsorbed complex less that of the reactants apart. It's negative where the gas binds, before it reacts. Only places near the reacting sites were searched.", "eV": {"r²SCAN+rVV10": -0.89, "HSE06-D3(BJ)": -0.71, "rev-vdW-DF2": -0.7, "RPBE": 0.01, "ωB97M-V": -0.82}, "agreement": "The slab's 4 methods with dispersion agree on the sign, and span 0.19 eV, or 21% of r²SCAN+rVV10's value.", "zero_point_term_to_add_eV": {"r²SCAN+rVV10": 0.1}}, {"quantity": "reaction energy", "definition": "The energy of the products apart less that of the reactants apart. It's negative where the step releases energy. The surface after was relaxed from this path's end, and may not be in its lowest form.", "eV": {"r²SCAN+rVV10": 0.0, "HSE06-D3(BJ)": 0.08, "rev-vdW-DF2": 0.04, "RPBE": 0.07, "ωB97M-V": -0.03}, "agreement": "The slab's 4 methods with dispersion lie on both sides of zero, and span 0.11 eV.", "zero_point_term_to_add_eV": {"r²SCAN+rVV10": -0.04}}, {"quantity": "reaction energy before anything leaves", "definition": "The energy of the path's end less that of the reactants apart.", "eV": {"r²SCAN+rVV10": -0.4, "HSE06-D3(BJ)": -0.31, "rev-vdW-DF2": -0.31, "RPBE": 0.17, "ωB97M-V": -0.38}, "agreement": "The slab's 4 methods with dispersion agree on the sign, and span 0.09 eV, or 23% of r²SCAN+rVV10's value. RPBE, without dispersion, has the opposite sign to r²SCAN+rVV10.", "zero_point_term_to_add_eV": {"r²SCAN+rVV10": 0.02}}, {"quantity": "desorption energy of what leaves", "definition": "The energy of the products apart less that of the path's end. It includes the surface's relaxation afterwards, and no barrier to it was searched for.", "eV": {"r²SCAN+rVV10": 0.4, "HSE06-D3(BJ)": 0.39, "rev-vdW-DF2": 0.35, "RPBE": -0.1, "ωB97M-V": 0.35}, "agreement": "The slab's 4 methods with dispersion agree on the sign, and span 0.05 eV, or 13% of r²SCAN+rVV10's value. RPBE, without dispersion, has the opposite sign to r²SCAN+rVV10.", "zero_point_term_to_add_eV": {"r²SCAN+rVV10": -0.06}}], "rate_constants": {"about": "log₁₀ of rates in s⁻¹ over one saddle at one site, by harmonic transition-state theory. Each takes its method's energies, and r²SCAN+rVV10's quantum vibrations of the atoms that the zero-point terms cover, with those under 50 cm⁻¹ raised to that. The spread is that of the methods with dispersion. It isn't the whole error, since tunnelling, other paths, anharmonic motion and the other atoms' entropy are left out. None is given where a barrier is too low for the theory, or from a molecule that the method binds by under 3kT. They haven't been checked against measurements, and aren't rates of growth or etching.", "tables": [{"of": "From the gas over saddle 1. It's for a free site and an ideal gas at 1 Torr, and holds while adsorbed molecules mostly desorb again. None is given where they would mostly fill the site. In RPBE and ωB97M-V another saddle or minimum gives a larger rise, so there the step is probably slower. The products lie above this saddle, so the whole step can be far slower.", "rates": [{"celsius": 100, "log10_per_second": {"r²SCAN+rVV10": null, "HSE06-D3(BJ)": 2.3, "rev-vdW-DF2": 2.7, "RPBE": -3.2, "ωB97M-V": 3.4}}, {"celsius": 200, "log10_per_second": {"r²SCAN+rVV10": 3.4, "HSE06-D3(BJ)": 2.2, "rev-vdW-DF2": 2.5, "RPBE": -2.1, "ωB97M-V": 3.1}, "spread_in_decades": 1.2}, {"celsius": 300, "log10_per_second": {"r²SCAN+rVV10": 3.1, "HSE06-D3(BJ)": 2.1, "rev-vdW-DF2": 2.4, "RPBE": -1.4, "ωB97M-V": 2.9}, "spread_in_decades": 1.0}, {"celsius": 400, "log10_per_second": {"r²SCAN+rVV10": 3.0, "HSE06-D3(BJ)": 2.1, "rev-vdW-DF2": 2.4, "RPBE": -0.9, "ωB97M-V": 2.8}, "spread_in_decades": 0.9}]}, {"of": "From the adsorbed complex over saddle 1. The molecule can desorb instead, so this doesn't rank gases by how readily they react. In RPBE and ωB97M-V another saddle or minimum gives a larger rise, so there the step is probably slower. The products lie above this saddle, so the whole step can be far slower.", "rates": [{"celsius": 100, "log10_per_second": {"r²SCAN+rVV10": 3.8, "HSE06-D3(BJ)": 4.7, "rev-vdW-DF2": 5.2, "RPBE": null, "ωB97M-V": 4.3}, "spread_in_decades": 1.4}, {"celsius": 200, "log10_per_second": {"r²SCAN+rVV10": 5.7, "HSE06-D3(BJ)": 6.4, "rev-vdW-DF2": 6.9, "RPBE": null, "ωB97M-V": 6.2}, "spread_in_decades": 1.2}, {"celsius": 300, "log10_per_second": {"r²SCAN+rVV10": 7.0, "HSE06-D3(BJ)": 7.6, "rev-vdW-DF2": 7.9, "RPBE": null, "ωB97M-V": 7.3}, "spread_in_decades": 0.9}, {"celsius": 400, "log10_per_second": {"r²SCAN+rVV10": 7.9, "HSE06-D3(BJ)": 8.4, "rev-vdW-DF2": 8.7, "RPBE": null, "ωB97M-V": 8.2}, "spread_in_decades": 0.8}]}, {"of": "Backwards from the path's end over saddle 1. The molecule can desorb instead, so this doesn't rank gases by how readily they react. In RPBE and ωB97M-V another saddle or minimum gives a larger rise, so there the step is probably slower.", "rates": [{"celsius": 100, "log10_per_second": {"r²SCAN+rVV10": 8.6, "HSE06-D3(BJ)": 8.3, "rev-vdW-DF2": 8.8, "RPBE": null, "ωB97M-V": 8.5}, "spread_in_decades": 0.5}, {"celsius": 200, "log10_per_second": {"r²SCAN+rVV10": 9.3, "HSE06-D3(BJ)": 9.1, "rev-vdW-DF2": 9.5, "RPBE": null, "ωB97M-V": 9.3}, "spread_in_decades": 0.4}, {"celsius": 300, "log10_per_second": {"r²SCAN+rVV10": 9.8, "HSE06-D3(BJ)": 9.7, "rev-vdW-DF2": 9.9, "RPBE": null, "ωB97M-V": 9.8}, "spread_in_decades": 0.2}, {"celsius": 400, "log10_per_second": {"r²SCAN+rVV10": 10.2, "HSE06-D3(BJ)": 10.0, "rev-vdW-DF2": 10.3, "RPBE": null, "ωB97M-V": 10.1}, "spread_in_decades": 0.3}]}]}, "notes": ["A separate search over sites and conformers found no product of this equation alone that lies more than 0.05 eV below this path's."], "states": {"about": "All of these are r²SCAN+rVV10's, unless a key names another method. An atom's number is its place in the cell, and a bonded neighbour is any atom within about 1.3 times the sum of the covalent radii, which at a saddle can be a mere contact. Energies count from the surface before the step, with any arriving gas far away. An imaginary wavenumber is from DFT's curvature along a direction that the optimiser's model gave, so its size is a lower limit. Stiff vibrations are the harmonic ones above 1300 cm⁻¹, of the atoms around the reacting bonds alone. A slab's gap and edges are those of the whole thin slab at its k-points, surface states and underside included, so they aren't the material's own. Where a molecule has no bound empty level, its LUMO is a state of its box. The dipole is the whole cell's, and is positive where its positive end is on top.", "in_order": [{"state": "the surface before the step", "is": "a minimum", "lengths_Å": {"Ga81–Cl108": 2.4, "Ti105–Cl108": 2.42}, "stiff_vibrations_per_cm": [3715], "bonded_neighbours_Å": {"Ga81": "O79 1.86, O67 1.86, O69 1.91, O66 1.94, Cl108 2.40", "Ti105": "O97 1.72, O66 2.03, Cl106 2.23, Cl107 2.31, Cl108 2.42", "Cl108": "Ga81 2.40, Ti105 2.42"}, "bader_charges_e": {"Ga81": 1.94, "Ti105": 2.16, "Cl108": -0.62}, "gap_eV": {"r²SCAN+rVV10": 1.84, "HSE06-D3(BJ)": 2.99}, "band_edges_from_the_vacuum_eV": {"r²SCAN+rVV10": {"highest_filled": -6.52, "lowest_empty": -4.68}, "HSE06-D3(BJ)": {"highest_filled": -7.35, "lowest_empty": -4.36}}, "dipole_e_Å": -0.79}, {"state": "the arriving gas", "is": "a molecule of H₂O", "lengths_Å": {"O109–H110": 0.96}, "stiff_vibrations_per_cm": [1642, 3811, 3913], "bonded_neighbours_Å": {"O109": "H110 0.96, H111 0.96", "H110": "O109 0.96"}, "bader_charges_e": {"O109": -1.13, "H110": 0.57}, "homo_lumo_gap_eV": {"r²SCAN+rVV10": 7.22, "HSE06-D3(BJ)": 7.97}}, {"state": "the adsorbed complex", "is": "a minimum off the path, the lowest that was found with the gas whole, which may lie at another site", "energy_eV": -0.89, "lengths_Å": {"O109–H110": 0.96, "O109–Ga83": 2.35, "O109–Zn60": 2.47}, "stiff_vibrations_per_cm": [1619, 2921, 3703, 3796], "bonded_neighbours_Å": {"Zn60": "O78 1.94, O40 1.99, O61 2.00, O49 2.01", "Ga83": "O71 1.84, O78 1.85, O67 1.87, O97 1.90, O109 2.35", "O109": "H110 0.96, H111 1.01, Ga83 2.35", "H110": "O109 0.96"}, "bader_charges_e": {"Zn60": 1.37, "Ga83": 1.99, "O109": -1.25, "H110": 0.61, "sum over the atoms from the gas": 0.0}, "gap_eV": {"r²SCAN+rVV10": 1.86, "HSE06-D3(BJ)": 3.01}, "dipole_e_Å": -0.82, "other_bonds_since_the_reactants": "Ga83–O109 formed"}, {"state": "the path's start", "is": "a minimum", "energy_eV": -0.63, "lengths_Å": {"H110–Cl108": 2.57, "Ti105–O109": 2.31, "O109–H110": 0.97, "Ga81–Cl108": 3.17, "Ti105–Cl108": 2.38}}, {"state": "saddle 1", "is": "a saddle", "energy_eV": -0.22, "lengths_Å": {"H110–Cl108": 2.02, "Ti105–O109": 2.12, "O109–H110": 0.99, "Ga81–Cl108": 2.43, "Ti105–Cl108": 3.24}, "angles_deg": {"O109–H110–Cl108": 144, "Ga81–Cl108–H110": 102, "Ti105–Cl108–H110": 51, "H110–O109–Ti105": 103, "Cl108–Ti105–O109": 61}, "imaginary_wavenumber_per_cm": 59, "stiff_vibrations_per_cm": [1589, 3217, 3741, 3789], "bonded_neighbours_Å": {"Ga81": "O67 1.86, O69 1.89, O79 1.91, O66 1.93, Cl108 2.43", "Ti105": "O97 1.70, O66 2.03, O109 2.12, Cl107 2.27, Cl106 2.29", "Cl108": "Ga81 2.43", "O109": "H111 0.96, H110 0.99, Ti105 2.12", "H110": "O109 0.99"}, "bader_charges_e": {"Ga81": 1.94, "Ti105": 2.2, "Cl108": -0.7, "O109": -1.21, "H110": 0.63}, "gap_eV": {"r²SCAN+rVV10": 1.69, "HSE06-D3(BJ)": 2.96}, "dipole_e_Å": -0.31}, {"state": "intermediate 1", "is": "a minimum", "energy_eV": -0.31, "lengths_Å": {"H110–Cl108": 1.9, "Ti105–O109": 2.07, "O109–H110": 1.01, "Ga81–Cl108": 2.33, "Ti105–Cl108": 4.18}}, {"state": "saddle 2", "is": "a saddle", "energy_eV": -0.24, "lengths_Å": {"H110–Cl108": 1.89, "Ti105–O109": 2.08, "O109–H110": 1.02, "Ga81–Cl108": 2.64, "Ti105–Cl108": 4.23}, "angles_deg": {"O109–H110–Cl108": 165, "Ga81–Cl108–H110": 68, "Ti105–Cl108–H110": 30, "H110–O109–Ti105": 122, "Cl108–Ti105–O109": 38}, "imaginary_wavenumber_per_cm": 32, "stiff_vibrations_per_cm": [1590, 2709, 3680, 3809], "bonded_neighbours_Å": {"Ga81": "O79 1.84, O69 1.87, O67 1.88, O66 1.92, Cl108 2.64", "Ti105": "O97 1.71, O66 2.02, O109 2.08, Cl106 2.26, Cl107 2.26", "Cl108": "Ga81 2.64", "O109": "H111 0.96, H110 1.02, Ti105 2.08", "H110": "O109 1.02"}, "bader_charges_e": {"Ga81": 1.93, "Ti105": 2.2, "Cl108": -0.7, "O109": -1.24, "H110": 0.63}, "gap_eV": {"r²SCAN+rVV10": 1.78, "HSE06-D3(BJ)": 3.02}, "dipole_e_Å": -0.45}, {"state": "intermediate 2", "is": "a minimum", "energy_eV": -0.31, "lengths_Å": {"H110–Cl108": 1.92, "Ti105–O109": 2.07, "O109–H110": 1.02, "Ga81–Cl108": 3.23, "Ti105–Cl108": 4.39}, "other_bonds_since_the_reactants": "Ga70–Cl108 formed"}, {"state": "saddle 3", "is": "a saddle", "energy_eV": -0.26, "lengths_Å": {"H110–Cl108": 1.59, "Ti105–O109": 2.14, "O109–H110": 1.18, "Ga81–Cl108": 3.32, "Ti105–Cl108": 4.27}, "angles_deg": {"O109–H110–Cl108": 169, "Ga81–Cl108–H110": 44, "Ti105–Cl108–H110": 25, "H110–O109–Ti105": 119, "Cl108–Ti105–O109": 34}, "imaginary_wavenumber_per_cm": 134, "stiff_vibrations_per_cm": [1435, 3673, 3773], "bonded_neighbours_Å": {"Ga81": "O79 1.83, O67 1.83, O69 1.91, O66 1.97, O109 2.10", "Ti105": "O97 1.72, O66 1.99, O109 2.14, Cl106 2.25, Cl107 2.26", "Cl108": "H110 1.59, Ga70 2.81", "O109": "H111 0.97, H110 1.18, Ga81 2.10, Ti105 2.14", "H110": "O109 1.18, Cl108 1.59"}, "bader_charges_e": {"Ga81": 1.97, "Ti105": 2.19, "Cl108": -0.65, "O109": -1.23, "H110": 0.55}, "gap_eV": {"r²SCAN+rVV10": 1.86, "HSE06-D3(BJ)": 3.01}, "dipole_e_Å": -0.6, "other_bonds_since_the_reactants": "Ga70–Cl108 formed"}, {"state": "the path's end", "is": "a minimum", "energy_eV": -0.4, "lengths_Å": {"H110–Cl108": 1.31, "Ti105–O109": 2.04, "O109–H110": 1.81, "Ga81–Cl108": 3.57, "Ti105–Cl108": 4.49}, "stiff_vibrations_per_cm": [2491, 3715, 3813], "bonded_neighbours_Å": {"Ga81": "O79 1.84, O67 1.85, O69 1.93, O109 1.96, O66 1.99", "Ti105": "O97 1.73, O66 2.00, O109 2.04, Cl106 2.25, Cl107 2.29", "Cl108": "H110 1.31", "O109": "H111 0.96, Ga81 1.96, Ti105 2.04", "H110": "Cl108 1.31"}, "bader_charges_e": {"Ga81": 1.98, "Ti105": 2.2, "Cl108": -0.4, "O109": -1.24, "H110": 0.38}, "gap_eV": {"r²SCAN+rVV10": 1.87, "HSE06-D3(BJ)": 3.02}, "dipole_e_Å": -0.69, "other_bonds_since_the_reactants": "Ga81–O109 formed"}, {"state": "the surface after the step", "is": "a minimum", "lengths_Å": {"Ti105–O109": 2.0}, "stiff_vibrations_per_cm": [3731, 3857], "bonded_neighbours_Å": {"Ga81": "O79 1.84, O67 1.87, O109 1.92, O69 1.93, O66 1.99", "Ti105": "O97 1.73, O109 2.00, O66 2.01, Cl106 2.25, Cl107 2.31", "O109": "H111 0.96, Ga81 1.92, Ti105 2.00"}, "bader_charges_e": {"Ga81": 2.0, "Ti105": 2.21, "O109": -1.24}, "gap_eV": {"r²SCAN+rVV10": 1.87, "HSE06-D3(BJ)": 3.02}, "band_edges_from_the_vacuum_eV": {"r²SCAN+rVV10": {"highest_filled": -6.32, "lowest_empty": -4.45}, "HSE06-D3(BJ)": {"highest_filled": -7.15, "lowest_empty": -4.13}}, "dipole_e_Å": -0.65, "other_bonds_since_the_reactants": "Ga81–O109 formed"}, {"state": "the leaving gas", "is": "a molecule of HCl", "lengths_Å": {"H110–Cl108": 1.28}, "stiff_vibrations_per_cm": [2972], "bonded_neighbours_Å": {"Cl108": "H110 1.28", "H110": "Cl108 1.28"}, "bader_charges_e": {"Cl108": -0.29, "H110": 0.29}, "homo_lumo_gap_eV": {"r²SCAN+rVV10": 7.77, "HSE06-D3(BJ)": 8.29}}]}, "structures": {"about": "Positions in Å of the reacting groups and the atoms that hold them, with the vacuum along +z. The slab is periodic in its plane, so two bonded atoms may be printed a cell apart. The minima and saddles are r²SCAN+rVV10's.", "the path's start": "O66 6.99 6.04 17.38; O67 8.39 7.94 15.47; O69 10.33 6.68 16.94; Ga70 8.40 3.35 14.98; O79 9.12 4.93 15.54; Ga81 8.55 6.41 16.47; O97 5.96 8.79 17.02; Ti105 5.85 7.59 18.26; Cl106 4.56 8.68 19.76; Cl107 4.10 6.26 17.38; Cl108 8.02 8.08 19.11; O109 5.96 6.02 19.94; H110 6.88 6.07 20.24; H111 5.42 6.38 20.65", "saddle 1": "O66 6.85 5.90 17.20; O67 8.45 7.91 15.63; O69 10.51 6.70 16.94; Ga70 8.42 3.40 15.05; O79 9.12 4.93 15.77; Ga81 8.64 6.47 16.79; O97 5.99 8.67 17.06; Ti105 5.45 7.24 17.81; Cl106 3.68 8.09 18.99; Cl107 4.12 6.11 16.36; Cl108 8.47 7.55 18.96; O109 5.93 6.39 19.70; H110 6.90 6.57 19.78; H111 5.47 6.85 20.42", "saddle 2": "O66 6.62 6.13 16.66; O67 8.39 7.93 15.49; O69 10.26 6.63 16.89; Ga70 8.43 3.36 15.02; O79 9.19 5.05 15.11; Ga81 8.51 6.25 16.33; O97 6.03 8.81 17.10; Ti105 5.75 7.37 17.99; Cl106 5.24 8.16 20.05; Cl107 3.77 6.40 17.50; Cl108 8.50 4.16 17.95; O109 7.44 6.64 18.96; H110 7.80 5.71 18.77; H111 7.51 6.85 19.90", "saddle 3": "O66 6.58 5.95 16.24; O67 8.43 7.98 15.37; O69 10.27 6.65 16.86; Ga70 8.42 3.33 15.10; O79 9.21 4.99 15.22; Ga81 8.50 6.35 16.21; O97 6.14 8.60 17.10; Ti105 5.90 7.03 17.76; Cl106 5.80 7.36 19.98; Cl107 3.79 6.30 17.41; Cl108 8.29 3.50 17.90; O109 7.82 6.21 18.19; H110 7.96 5.04 18.18; H111 8.37 6.57 18.90", "the path's end": "O66 6.54 5.94 16.31; O67 8.41 7.95 15.42; O69 10.31 6.66 16.89; Ga70 8.40 3.33 15.01; O79 9.16 4.93 15.44; Ga81 8.48 6.36 16.38; O97 6.06 8.65 17.10; Ti105 5.89 7.09 17.82; Cl106 5.71 7.47 20.03; Cl107 3.77 6.28 17.46; Cl108 8.39 3.41 18.38; O109 7.78 6.44 18.21; H110 8.02 4.66 18.47; H111 8.30 6.85 18.91"}, "run_times": ["search for the lowest product with the learned potential PET-MAD and D3(BJ), 2 runs (110 to 111 atoms): 316 to 379 s each on 16 vCPUs (AMD EPYC, Intel Xeon).", "first guesses at the step's saddles with the learned potential PET-MAD and D3(BJ), 2 runs (110 to 111 atoms): 323 to 482 s each on 16 vCPUs (AMD EPYC, Intel Xeon).", "relaxations with a learned potential, and not DFT, 3 runs (108 to 111 atoms): 20 to 58 s each on one shared H100.", "checks of the proposed structures with the learned potential PET-MAD and D3(BJ), 3 runs (110 to 111 atoms): 26 to 373 s each on 8 vCPUs (AMD EPYC, Intel Xeon).", "r²SCAN+rVV10 relaxation in our DFT code, with the learned potential PET-MAD choosing the steps, 15 runs (105 to 111 atoms): 44 to 294 s each on 16 vCPUs (AMD EPYC, Intel Xeon).", "r²SCAN+rVV10 single point in our DFT code, with a search for lower electronic states, 22 runs (105 to 111 atoms): 75 to 200 s each on 16 vCPUs (AMD EPYC, AMD EPYC 9755, Intel Xeon).", "r²SCAN+rVV10 relaxation of a molecule in our DFT code, with the learned potential PET-MAD choosing the steps, 3 runs (2 to 5 atoms): 12 to 19 s each on 8 vCPUs (AMD EPYC).", "r²SCAN+rVV10 single point of a molecule in our DFT code, with a search for lower electronic states, 3 runs (2 to 5 atoms): 15 to 27 s each on 8 vCPUs (AMD EPYC, Intel Xeon).", "search for the step's paths with the learned potential PET-MAD and D3(BJ) (111 atoms): 7,359 s on 16 vCPUs (AMD EPYC).", "searches for saddles and their ends with a learned potential, and not DFT, 3 runs (111 atoms): 43 to 467 s each on one shared H100.", "turning groups about their bonds, with no energies: 3 s on 4 vCPUs (AMD EPYC).", "r²SCAN+rVV10 search for saddles and their ends in our DFT code, with the learned potential PET-MAD choosing the steps (111 atoms): 3,903 s on 16 vCPUs (AMD EPYC).", "rev-vdW-DF2 single point of a molecule in our DFT code, with a search for lower electronic states, 2 runs (2 to 3 atoms): 11 to 32 s each on 8 vCPUs (AMD EPYC, Intel Xeon).", "RPBE single point of a molecule in our DFT code, with a search for lower electronic states, 2 runs (2 to 3 atoms): 6 to 20 s each on 8 vCPUs (AMD EPYC, Intel Xeon).", "HSE06-D3(BJ) single point of a molecule in our DFT code, with a search for lower electronic states, 2 runs (2 to 3 atoms): 12 to 13 s each on 8 vCPUs (AMD EPYC).", "ωB97M-V single point of a molecule in our DFT code, with a search for lower electronic states, 2 runs (2 to 3 atoms): 34 to 94 s each on 8 vCPUs (AMD EPYC, Intel Xeon).", "rev-vdW-DF2 single point in our DFT code, with a search for lower electronic states (108 atoms): 66 s on 16 vCPUs (Intel Xeon).", "RPBE single point in our DFT code, with a search for lower electronic states (108 atoms): 53 s on 16 vCPUs (AMD EPYC).", "HSE06-D3(BJ) single point in our DFT code, with a search for lower electronic states (108 atoms): 18 s on one H100.", "ωB97M-V single point in our DFT code, with a search for lower electronic states (108 atoms): 28 s on one H100.", "rev-vdW-DF2 single points on 6 structures in our DFT code, with a search for lower electronic states (111 atoms): 614 s on 16 vCPUs (AMD EPYC).", "RPBE single points on 6 structures in our DFT code, with a search for lower electronic states (111 atoms): 254 s on 16 vCPUs (AMD EPYC).", "HSE06-D3(BJ) single points on 6 structures in our DFT code, with a search for lower electronic states (111 atoms): 98 s on one H100.", "ωB97M-V single points on 6 structures in our DFT code, with a search for lower electronic states (111 atoms): 164 s on one H100.", "r²SCAN+rVV10 force constants by finite differences in our DFT code, 7 runs (108 to 111 atoms): 593 to 1,874 s each on 16 vCPUs (AMD EPYC, Intel Xeon).", "r²SCAN+rVV10 force constants by finite differences in our DFT code, 2 runs (2 to 3 atoms): 35 to 82 s each on 8 vCPUs (AMD EPYC, Intel Xeon)."]}